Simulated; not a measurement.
{"formula": "LiPaPt6", "space_group": "P4/mmm", "property": "optical response and colour of a metal", "method": {"name": "r²SCAN", "program": "dft", "known_error": "In our tests on 21 metals, its reflectance near 633 nm missed the measured one by 4 percentage points in the median, but by 19 to 28 in copper, TiN and AuAl₂, and in an earlier test by 38 in VN."}, "notes": ["The spectrum is that of independent particles, without local fields or spin–orbit coupling. The free electrons' damping isn't calculated, but taken as 0.1 eV. The transitions between bands are smeared by 0.1 eV, and their lifetimes, which would smooth peaks and dips, are left out.", "A reflectance is a flat surface's at normal incidence, and the colour is that of its mirror reflection in daylight. They and ε are means over polarisations. The film is free-standing and has that mean ε, and the sunlight is AM1.5G. The sphere is far smaller than the wavelength, and a value for a range is a mean over photon energy. The dip is the lowest clear local minimum from 390 to 750 nm, and its place is only rough.", "Correlation, which makes the electrons of a narrow f band heavier, is left out, so the real plasma energies are probably lower. r²SCAN misplaces the f levels of Pa, so the transitions from or to them are unreliable.", "The lowest plasmon is taken as the first energy at which ε₁ rises through zero with an ε₂ under 2, or under 5 if that zero is sharp. The strongest peak of energy loss can lie far higher. Over 8 eV ε₁ often grazes zero, so the plasmon can be many eV wide, and another zero could have counted. Its energy hasn't been tested against measurement.", "The remaining notes are on the crystal's structure and ground state.", "Few compounds of Pa have been made, so a missing competing phase is likelier than usual.", "DFT can miss strong correlation in the 5f bands of protactinium, so the real states at the Fermi level may be quite different."], "structure": {"cell": {"a": 5.69, "c": 4.007}, "sites": [["Li", "1a", 0, 0, 0], ["Pa", "1c", 0.5, 0.5, 0], ["Pt", "2f", 0, 0.5, 0], ["Pt", "4k", 0.2442, 0.2442, 0.5]], "relaxed_in": "r²SCAN", "starting_structure": "a calculated one from the Alexandria database"}, "values": {"unscreened_plasma_energy_of_free_electrons_eV": 4.3, "least_unscreened_plasma_energy_over_polarisations_eV": 3.93, "polarisation_of_plasmon_and_onset": "across c", "lowest_plasmon_eV": 23.66, "interband_onset_eV": null, "reflectance_percent": {"450 nm": 55, "550 nm": 57, "633 nm": 51, "650 nm": 52}, "permittivity_at_633_nm": {"ε1": 8.7, "ε2": 23}, "dip_in_reflectance": {"wavelength_nm": 620, "reflectance_percent": 51}, "interband_ε2": {"0.5 eV": 45, "0.75 eV": 35, "1 eV": 21, "1.25 eV": 22, "1.5 eV": 31, "2 eV": 23, "3 eV": 19, "5 eV": 11}, "colour_CIELAB": {"L*": 80, "a*": -6, "b*": 0, "C*": 6}, "sunlight_absorbed_by_an_opaque_piece_percent": 43, "daylight_through_a_10_nm_film_percent": 15, "width_of_hyperbolic_range_eV": 0.0, "absorption_of_a_small_sphere_in_water_um2_per_um3": {"400 to 700 nm": 10, "700 to 1350 nm": 4.3}, "mean_interband_ε2_from_800_to_2500_nm": 28}, "ground_state": {"method": "r²SCAN", "program": "dft", "energy_above_hull_meV_per_atom": 0, "magnetic_order": "none"}, "notes_on_the_results": {"notes": ["The free electrons' plasma energy is 4.30 eV (4.5 across c and 3.9 along c). The plasmon is given for light polarised across c, where the crystal conducts best. That polarisation's ε₁ first rises through zero at 0.93 eV, but with an ε₂ of 23 that is too damped to count as a plasmon. The lowest zero that is sharp, or has little loss, is the plasmon at 23.66 eV.", "Up to 8 eV, the mean ε₂ of the transitions between bands has local peaks of 32 at 1.6 eV and 33 at 2.4 eV. For light polarised across c, the ε₂ of the transitions between bands is already over 1 at 0.3 eV, the lowest energy that is looked at, so no onset is given. A clear window, in which it stays under 1 just above the plasmon, is looked for only where the plasmon lies under 5 eV.", "At 633 nm, depending on the polarisation, it reflects 50% across c and 55% along c, a contrast of 5 points.", "The absorption of a small sphere of it in water has no strong, clear peak between 0.5 and 5 eV, but rises to 50 μm² per μm³ by 5 eV. The sphere's plasmon needs ε₁ near −3.5 and a small ε₂.", "From 2.81 eV to 3.08 eV, ε₁ is negative for one polarisation and positive for another, and that is the widest of several such stretches. But to count as hyperbolic it has to be larger in size than ε₂ in both, and no such range is 0.05 eV wide. Within that stretch it comes nearest at 2.86 eV, where ε is −1.0 + 20i across c and 1.1 + 18i along c."]}, "run_times": {"this_property": ["r²SCAN single point with independent-particle optics (8 atoms, 448 k-points, 112-point k-mesh for the optics, 145 bands, k·p interpolation between the k-points): 93 s on 4 vCPUs (Intel Xeon)."]}}